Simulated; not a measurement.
{"defect": "a vacancy of O", "place": "6.7 Å from the electrode's outer plane at interface 2, in the monoclinic HfO₂", "stack": "monoclinic HfO₂(001) between Ti₃AlC(001) electrodes", "series": ["A vacancy of O (4-fold in the interior), in a stack of monoclinic HfO₂(001) between Ti₃AlC(001) electrodes, by its depth"], "model": "The clean cell has 276 atoms and an area of 132 Å², with sides of 11.5 and 11.6 Å. It repeats the electrode and the oxide with no vacuum, so it's a shorted capacitor with two interfaces, whose outer planes of metal are 18.8 Å apart. The electrode is 5 atomic planes of cubic antiperovskite Ti₃AlC(001), ending in its planes of Ti and Al, as a stand-in for TiAlC. It's strained by −1.7% and −3.0% in the plane, to fit the oxide, which has r²SCAN's lattice. The oxide has its exact formula, with no further oxygen for the electrode. From interface 1 to 2, its planes of 10 cations have 10, 20, 20, 20, 20, 20 and 10 O atoms before, between and after them. The learned potential PET-MAD annealed its faces from 2200 K, with springs that kept the electrode whole and the layers from mixing. r²SCAN took the lowest of 2 such stacks, tried 14 local disturbances on it (none of the last round lowered it by over 0.06 eV), and relaxed its atoms and period. It is one model, and a real interface has many structures.", "method": "Plane-wave PAW DFT, with waves that fade out about a cutoff of 510 eV and end at 561, a shifted 2×2×1 k-mesh and 0.2 eV of Gaussian smearing, extrapolated to none. The meta-GGA r²SCAN and the screened hybrid HSE06 each relaxed all the atoms, and the meta-GGA LAK is a single point on r²SCAN's structures. Each functional's last run had a search for lower electronic states, and a free spin unless a note says otherwise. A hybrid gives the oxide the widest gap of these, and is the least suited to the metal. The learned potential PET-MAD relaxed 11 starts at this site. r²SCAN relaxed 3 of the resulting forms and the unrelaxed site, and then the lowest with its ions moved as for a higher and a lower charge. HSE06 began from r²SCAN's lowest, from any near rival of another charge, from the unrelaxed site, and with those moves if a level lay near the Fermi level. Before r²SCAN's lowest form was chosen, another learned potential relaxed 64 distortions of the best so far, which gave no new form to try. The lattice is the clean stack's. Every formation energy includes r²SCAN's step to a 4×4×1 mesh, which is −0.00 eV. The oxide's band edges are its bulk's in the same functional, lined up by the potential at its inner atoms. The cell is neutral, so any charge on the defect comes from the electrodes, whose Fermi level sets it. Every value is for this cell's 7.5 × 10¹³ defects per cm², with no correction to a lone defect. Inside the oxide that density favours smaller charges, lowers a positive defect's levels and raises a negative one's. No value has vibrations or temperature.", "known_errors": "Against 10 measured barriers for electrons, in stacks with stoichiometric interfaces, HSE06 was 1.34 eV off on average (42% of their size), mostly too low. That failed our check, as it did no better between like cases than predicting no change. Against 8 measured barriers for electrons, in stacks with oxidised interfaces, HSE06 was 0.80 eV off on average (25% of their size), mostly too low. That failed our check, as it did no better between like cases than predicting no change. A defect's shift of the barrier had the measured sign in 9 of 9 cases in HSE06, as a median over sites, though 7 of those medians were under 0.1 eV. No formation energy or size of a shift was checked. Where this model's barriers differ from a real gate's, a defect inside the oxide can take another charge there, and its energy differs by about its charge times that. In r²SCAN, doubling the cell's area (at one k-point) lowered the formation energies of charged defects inside the oxide by 0.07 to 0.21 eV in HfO₂ (four cases, averaging 3.5% of their mean size) and by 0.4 to 0.5 eV in SiO₂ (three, 23%). It moved two in amorphous Al₂O₃ by −0.1 and +0.7 eV, the second of which had rebuilt the small cell's glass, and two at an interface by up to 0.06 eV. A harder search, from other random starts, agreed within 0.02 eV in 22 of 23 sampled cases, and lowered one O vacancy in a glass by 1.4 eV (23%). Both used only PET-MAD. Further starts from another learned potential lowered 5 of 50 cases by over 0.1 eV, by a median of 0.4 eV (19%) and up to 4.8, and the method says whether this case had those. No search annealed, so a lower form can still be missed, above all in a glass.", "notes": ["With a free spin HSE06 makes a false magnet of this electrode (0.12 μB on its average atom), which its values here include.", "In LAK the spins of far atoms differ from the clean stack's, which adds noise to that energy."], "conventions": "A formation energy exchanges atoms with O₂ molecules. Edges and peaks count from the Fermi level, and the near atoms' places from the defect, with z rising through the oxide from interface 1 to 2. The barrier runs from the Fermi level to the oxide's conduction edge, and HSE06's is for its own relaxed stack. The bands' shift fades towards a far electrode because the two are shorted. A peak is one in the density of Kohn–Sham states on the oxide's atoms near the defect, between −5 and +2.8 eV, and isn't a charge transition level. An orbital of both spins that lay wholly on those atoms would count as two states. The defect's charge state counts from the clean site, and is inferred from the count of electrons, the spin and the electrode's gain of Bader electrons, where those agree. Other charge states are given if they were found within 0.7 eV in r²SCAN, or 0.35 in HSE06. The electrode's gain is a tenth to four fifths of the charge, since the oxide's polarisation offsets part of it, and its outer layer can take part. The energy of moving this site's O atom elsewhere is the vacancy's formation energy plus that of the O in its new place, in a separate cell with r²SCAN's structure, so the two don't interact. A negative scavenging energy means that the electrode's interior would take it. An O that is added at the interface often takes another's site and pushes that one along it or into the oxide, so its energy depends on this model's structure.", "the_site_in_the_clean_stack_in_r²SCAN": [{"atom": "O220", "bonds_angstrom": ["Hf 2.13", "Hf 2.17", "Hf 2.22", "Hf 2.24"], "bader_charge": -1.39}], "formation_energy_eV": {"HSE06": 6.42, "LAK": 6.64, "r²SCAN": 6.7}, "inferred_charge_state": {"HSE06": "0", "LAK": "0", "r²SCAN": "0"}, "scavenging_energies_eV": {"between the electrode's inner atoms": {"HSE06": 2.43, "LAK": 2.8, "r²SCAN": 2.54}, "in a vacancy of C that the electrode already has": {"HSE06": 1.15, "LAK": 1.48, "r²SCAN": 1.08}}, "moving_its_O_to_the_nearer_interface_eV": {"HSE06": 1.11, "LAK": 1.41, "r²SCAN": 1.31}, "electron_barrier_of_the_clean_interface_eV": {"HSE06": 0.81, "LAK": 0.7, "r²SCAN": 0.58}, "agreement_of_the_functionals": {"formation_energy": "the same sign in all, with a spread of 0.28 eV, or 4% of its mean size"}, "relaxed_structure": {"HSE06": {"bonds_angstrom": {"Hf235": {"O225": 2.02, "O241": 2.07, "O244": 2.07, "O250": 2.18, "O255": 2.21, "O215": 2.24}, "Hf230": {"O239": 2.05, "O209": 2.08, "O224": 2.12, "O245": 2.13, "O250": 2.19, "O216": 2.27}, "Hf200": {"O209": 2.04, "O194": 2.07, "O215": 2.09, "O190": 2.11, "O179": 2.13, "O185": 2.31}, "Hf206": {"O192": 2.04, "O211": 2.06, "O190": 2.12, "O226": 2.12, "O216": 2.12, "O186": 2.27}}, "distances_across_the_vacancy_angstrom": {"Hf230–Hf200": {"now": 3.4, "clean": 3.43}, "Hf200–Hf206": {"now": 3.44, "clean": 3.43}, "Hf235–Hf230": {"now": 3.43, "clean": 3.47}, "Hf230–Hf206": {"now": 3.5, "clean": 3.51}, "Hf235–Hf200": {"now": 3.5, "clean": 3.55}, "Hf235–Hf206": {"now": 3.92, "clean": 3.94}}, "largest_move_of_a_host_atom_angstrom": {"within 5 Å": 0.07, "beyond": 0.03}, "near_atoms_angstrom": {"Hf235": [0.0, 1.63, 1.33], "Hf230": [0.92, -1.66, 1.03], "Hf200": [1.48, 0.42, -1.61], "Hf206": [-1.68, -0.87, -1.18], "O209": [1.97, -1.37, -0.75], "O250": [0.31, -0.18, 2.52], "O215": [1.46, 2.06, -0.31], "O190": [-0.41, 0.16, -2.53], "O216": [-0.78, -2.52, -0.21], "O211": [-2.58, 0.95, -0.81], "O241": [-1.96, 1.24, 1.86], "O226": [-2.73, -1.15, 0.64], "O244": [1.87, 1.92, 2.17], "O239": [2.62, -1.05, 2.0], "O225": [-0.46, 3.45, 0.59], "O245": [-0.31, -2.73, 2.41], "O186": [-1.16, -2.31, -2.85], "O185": [1.17, 2.32, -2.89], "O179": [1.85, -0.65, -3.41], "O224": [1.77, -3.56, 0.63], "O194": [3.49, 0.7, -1.96], "O255": [-0.38, 2.73, 3.21], "O192": [-3.42, -1.62, -1.95]}}, "r²SCAN": {"bonds_angstrom": {"Hf235": {"O225": 2.02, "O244": 2.07, "O241": 2.07, "O250": 2.18, "O255": 2.21, "O215": 2.23}, "Hf230": {"O239": 2.05, "O209": 2.09, "O224": 2.12, "O245": 2.13, "O250": 2.19, "O216": 2.27}, "Hf200": {"O209": 2.04, "O194": 2.07, "O215": 2.09, "O190": 2.11, "O179": 2.14, "O185": 2.32}, "Hf206": {"O192": 2.04, "O211": 2.07, "O190": 2.11, "O216": 2.12, "O226": 2.12, "O186": 2.26}}, "distances_across_the_vacancy_angstrom": {"Hf200–Hf206": {"now": 3.43, "clean": 3.43}, "Hf230–Hf200": {"now": 3.39, "clean": 3.43}, "Hf235–Hf230": {"now": 3.42, "clean": 3.46}, "Hf230–Hf206": {"now": 3.51, "clean": 3.52}, "Hf235–Hf200": {"now": 3.49, "clean": 3.54}, "Hf235–Hf206": {"now": 3.93, "clean": 3.95}}, "largest_move_of_a_host_atom_angstrom": {"within 5 Å": 0.07, "beyond": 0.03}}}, "electrons": {"HSE06": {"oxide_edges_nearest_the_defect_in_the_clean_stack_eV": {"valence": -4.85, "conduction": 0.83}, "those_edges_as_the_layer_of_defects_shifts_them_eV": {"valence": -4.86, "conduction": 0.83}, "peaks_that_it_adds_in_that_gap": [{"eV": -1.87, "state": "filled", "states_on_the_near_atoms": 1.8, "mostly_on": ["Hf230", "Hf235", "Hf200", "Hf206"]}], "bader_electrons_gained_by_the_electrode": 0.01, "bader_charges": {"Hf235": 2.49, "Hf230": 2.12, "Hf200": 2.56, "Hf206": 2.62}, "their_changes_from_the_clean_stack": {"Hf235": -0.28, "Hf230": -0.66, "Hf200": -0.22, "Hf206": -0.15}, "spin_on_the_near_atoms_muB": 0.0, "shift_of_the_oxide's_bands_eV_by_distance_from_that_interface": {"4 Å": 0.0, "7 Å": -0.01, "10 Å": -0.01, "13 Å": 0.0, "15 Å": 0.0}}, "LAK": {"oxide_edges_nearest_the_defect_in_the_clean_stack_eV": {"valence": -4.1, "conduction": 0.7}, "those_edges_as_the_layer_of_defects_shifts_them_eV": {"valence": -4.11, "conduction": 0.69}, "peaks_that_it_adds_in_that_gap": [{"eV": -1.6, "state": "filled", "states_on_the_near_atoms": 1.8, "mostly_on": ["Hf230", "Hf235", "Hf200", "Hf206"]}], "bader_electrons_gained_by_the_electrode": 0.01, "bader_charges": {"Hf235": 2.5, "Hf230": 2.08, "Hf200": 2.57, "Hf206": 2.64}, "their_changes_from_the_clean_stack": {"Hf235": -0.28, "Hf230": -0.7, "Hf200": -0.21, "Hf206": -0.14}, "spin_on_the_near_atoms_muB": 0.01, "shift_of_the_oxide's_bands_eV_by_distance_from_that_interface": {"4 Å": 0.0, "7 Å": -0.01, "10 Å": 0.0, "13 Å": 0.0, "15 Å": 0.0}}, "r²SCAN": {"oxide_edges_nearest_the_defect_in_the_clean_stack_eV": {"valence": -4.01, "conduction": 0.57}, "those_edges_as_the_layer_of_defects_shifts_them_eV": {"valence": -4.02, "conduction": 0.57}, "peaks_that_it_adds_in_that_gap": [{"eV": -1.47, "state": "filled", "states_on_the_near_atoms": 1.8, "mostly_on": ["Hf230", "Hf235", "Hf200", "Hf206"]}], "bader_electrons_gained_by_the_electrode": 0.02, "bader_charges": {"Hf235": 2.43, "Hf230": 2.12, "Hf200": 2.49, "Hf206": 2.58}, "their_changes_from_the_clean_stack": {"Hf235": -0.29, "Hf230": -0.61, "Hf200": -0.24, "Hf206": -0.15}, "spin_on_the_near_atoms_muB": 0.0, "shift_of_the_oxide's_bands_eV_by_distance_from_that_interface": {"4 Å": 0.0, "7 Å": -0.01, "10 Å": 0.0, "13 Å": 0.0, "15 Å": 0.0}}}, "run_times": ["search of the defect's forms with the learned potential PET-MAD, 5 runs (275 to 277 atoms): 141 to 555 s each on 16 vCPUs (AMD EPYC, Intel Xeon).", "relaxation with r²SCAN (276 atoms): 187 s on 16 vCPUs (AMD EPYC).", "single point with r²SCAN, 7 runs (275 to 277 atoms): 1,720 to 3,830 s each on 32 vCPUs (AMD EPYC).", "relaxation with r²SCAN, 25 runs (275 to 277 atoms): 908 to 5,057 s each on 32 vCPUs (AMD EPYC, AMD EPYC 9755, Intel Xeon).", "relaxations with a learned potential, and not DFT, 5 runs (275 to 277 atoms): 9 to 15 s each on one shared H100.", "single point with r²SCAN, 4 runs (275 to 277 atoms): 71 to 109 s each on one H200.", "run in the DFT code that needed a larger machine, 2 runs (275 atoms): 2,675 to 5,031 s each on 60 vCPUs (AMD EPYC).", "single point with r²SCAN (275 atoms): 2,213 s on 60 vCPUs (AMD EPYC).", "single point with HSE06, 5 runs (276 to 277 atoms): 95 to 821 s each on one H200.", "relaxation with HSE06 (276 atoms): 247 s on one H200.", "relaxation with HSE06, 4 runs (275 atoms): 2,364 to 6,636 s each on 60 vCPUs (AMD EPYC, Intel Xeon).", "relaxation with HSE06 (275 atoms): 264 s on one H100.", "single point with HSE06, 3 runs (275 to 277 atoms): 108 to 587 s each on one H100.", "single point with LAK, 6 runs (275 to 277 atoms): 1,757 to 5,112 s each on 32 vCPUs (AMD EPYC, AMD EPYC 9755).", "survey of an interstitial's places with the learned potential PET-MAD, 2 runs (277 atoms): 99 to 183 s each on 16 vCPUs (AMD EPYC).", "single point with PBEsol, 5 runs (275 to 277 atoms): 1,294 to 3,371 s each on 32 vCPUs (AMD EPYC, Intel Xeon).", "single point with r²SCAN (276 atoms): 71 s on one H100."]}